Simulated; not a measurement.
{"formula": "AlP", "space_group": "F-43m", "property": "a first look at the mean thermal expansion and, from orthorhombic up, each axis's", "method": {"name": "quasi-harmonic phonons in a learned potential, starting from the crystal as relaxed in r²SCAN", "program": "the learned potential PET-OMat", "settings": {"potential": "PET-OMat"}, "run_in": "PET-OMat", "by_quantity": ["bulk modulus: PET-OMat, Reuss's bound at 300 K, on a structure that the potential relaxed and DFT didn't", "Grüneisen parameter, linear thermal expansion: PET-OMat, quasi-harmonic to first order, on a structure that the potential relaxed and DFT didn't, at 300 K", "heat capacity: PET-OMat, quasi-harmonic to first order, at constant pressure, on a structure that the potential relaxed and DFT didn't, at 300 K", "mean linear thermal expansion: PET-OMat, quasi-harmonic to first order, on a structure that the potential relaxed and DFT didn't"], "in_general": "The potential, not DFT, relaxes the crystal, whose phonons are calculated with it pulled and pushed. Grüneisen's relation gives the expansion, at the volume of 0 K. A potential's phonons can change erratically with strain. Which axis expands most is often wrong. The potential gives the forces and stresses. Our own scripts relax the crystal and take its compliance and force constants by finite differences, phonopy interpolates those, and the scripts sum over the modes.", "caveats": ["This first-order formula was chosen here over the full quasi-harmonic one because it matched measured expansions better, and this crystal may have been among those compared."]}, "notes": ["Thermal expansion, quasi-harmonic to first order, in the learned potential PET-OMat, which learned PBE. The potential itself relaxed the crystal, to 20.90 Å³ per atom, and every value here is for that structure, which DFT didn't relax. The phonons are on a dense mesh, with the crystal pulled and pushed a little. It leaves out electrons, spins, defects, melting and other changes of phase, and any anharmonicity beyond the modes' shift with strain."], "values": {"mean_linear_thermal_expansion_at_300_K_by_a_learned_potential_in_10⁻⁶/K": 3.1, "mean_linear_thermal_expansion_from_300_to_1000_K_by_a_learned_potential_in_10⁻⁶/K": 4.1, "mean_Grüneisen_parameter_at_300_K_by_a_learned_potential": 0.46, "thermal_pressure_coefficient_at_300_K_by_a_learned_potential_in_MPa/K": 0.75, "Reuss_bulk_modulus_at_300_K_by_a_learned_potential_in_GPa": "80.7 (and 82.3 at 0 K without vibrations)", "heat_capacity_at_constant_pressure_at_300_K_by_a_learned_potential_in_J/(K·mol_of_atoms)": 20.8, "thermal_expansion_along_a_at_300_K_by_a_learned_potential_in_10⁻⁶/K": 3.1, "thermal_expansion_along_b_at_300_K_by_a_learned_potential_in_10⁻⁶/K": 3.1, "thermal_expansion_along_c_at_300_K_by_a_learned_potential_in_10⁻⁶/K": 3.1}, "structure": {"cell": {"a": 5.479}, "sites": [["Al", "4a", 0, 0, 0], ["P", "4c", 0.25, 0.25, 0.25]], "relaxed_in": "r²SCAN", "starting_structure": "a measured one from the Crystallography Open Database"}, "notes_on_the_results": {"notes": ["At 300 K the mean linear coefficient is 3.1 × 10⁻⁶/K. The mean coefficient is −0.5 at 100 K, 1.8 at 200 K, 3.7 at 400 K, 4.0 at 500 K, 4.3 at 700 K, 4.5 at 1000 K and 4.5 at 1300 K, and averages 4.1 from 300 to 1000 K. The modes and the stiffness are kept as at 0 K, so a real crystal's coefficient usually rises further when hot.", "At 300 K the coefficient is the mean Grüneisen parameter, 0.46, times the heat capacity, 1.64 J/(K cm³), over three times the bulk modulus, 81.0 GPa by Reuss's bound, all at the volume that zero-point motion gives at 0 K. The first two multiply to the thermal pressure coefficient, by which the pressure rises at fixed volume: 0.75 MPa/K.", "The lowest third of the modes, at 140 cm⁻¹ on average and with 51% of their kinetic energy on Al, have a Grüneisen parameter of −0.71, and add −1.9 × 10⁻⁶/K to the mean coefficient. For the middle third (328 cm⁻¹, 52% on P) those are 1.06 and 2.3, and for the highest (417 cm⁻¹, 51% on Al) 1.34 and 2.6.", "Modes with a negative Grüneisen parameter, which stiffen as the crystal swells, take 2.0 × 10⁻⁶/K from the mean coefficient, which is 40% of what the rest adds. They lie at 138 cm⁻¹ on average, with 51% of their kinetic energy on Al.", "Zero-point motion changes the static crystal's volume by +0.49%, and warming to 300 K by a further +0.08%. That takes the bulk modulus from the static crystal's 82.3 GPa to 80.7. The heat capacity at 300 K is 20.8 J/(K·mol of atoms) at constant volume, and 20.8 at constant pressure."]}, "run_times": {"this_calculation": ["The learned potential PET-OMat, relaxation (2 atoms): 9 s on 4 vCPUs (AMD EPYC).", "The learned potential PET-OMat, relaxation, and quasi-harmonic phonons in supercells (2-atom unit cell): 22 s on 4 vCPUs (AMD EPYC).", "Together these used 2.1 vCPU-minutes."]}}